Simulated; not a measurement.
{"formula": "Li3SrP2", "space_group": "C2/m", "property": "orbital make-up of the electronic states", "method": {"name": "r²SCAN, with Löwdin's projections of the states", "program": "our DFT code", "known_error": "In our tests on 61 crystals, our DFT code and VASP agreed within 0.05 eV on a centre and 1 point on a share nine times in ten, but another choice of orbitals often changes a share by 10 to 60% of itself, and typically moves a centre by 0.1 eV, or by 0.3 for an early metal's d and 0.7 for a metal's p."}, "notes": ["Our DFT code projects the states on free atoms' orbitals, made orthogonal by Löwdin's method, and our own script averages over energy, so counts and shares are approximate.", "A shell's centre is the mean energy of the middle 80% of its filled states, over all its element's atoms, and its marks are the means around their 10% and 90% points. Its count includes its share of the bonds, so a formally empty shell has one too.", "Energies are from the valence-band top, and states are counted down to −17 eV. A shell may have gaps between its marks, so its centre is a mean and needn't be a level. Weight in a distant band can pull a mark far out, and the centre too.", "The shares of the highest filled and the lowest empty state are means over any states that are degenerate with them. Those within 0.3 eV can differ, since a flatter band nearby can outweigh that state.", "The empty d shell of Sr is projected on for the shares, and not for the counts.", "The d shell of Sr is wide enough to take in part of the neighbours' states, so its weight in the filled states can be too high."], "caution": "Some of these results are doubtful; see the notes after them.", "values": {"filled_shells": {"P 3p": {"electrons_per_atom": 4.7, "centre_eV": -2.23, "lower_mark_eV": -4.0, "upper_mark_eV": -0.9}}, "shares_within_0.3_eV_of_the_valence_band_top_percent": {"P 3p": 89, "Sr 4d": 7, "the rest": 4}, "shares_within_0.3_eV_of_the_conduction_band_bottom_percent": {"P 3p": 34, "Sr 4d": 18, "the rest": 49}, "shares_of_the_highest_filled_state_percent": {"P 3p": 93, "Sr 4d": 3, "the rest": 3}, "shares_of_the_lowest_empty_state_percent": {"P 3p": 33, "Sr 4d": 18, "the rest": 49}}, "structure": {"cell": {"a": 15.088, "b": 4.236, "c": 7.612, "beta": 115.45}, "sites": [["Li", "4i", 0.0314, 0, 0.3514], ["Li", "4i", 0.3171, 0, 0.5485], ["Li", "4i", 0.3929, 0, 0.2949], ["Sr", "4i", 0.1496, 0, 0.0766], ["P", "4i", 0.1811, 0, 0.6738], ["P", "4i", 0.4841, 0, 0.8414]], "relaxed_in": "r²SCAN", "starting_structure": "a calculated one from the Alexandria database"}, "ground_state": {"method": "r²SCAN", "program": "our DFT code", "energy_above_hull_meV_per_atom": 11, "magnetic_order": "none"}, "notes_on_the_results": {"notes": ["The rest of the states lies in shells that aren't named, such as most elements' outer s, or in no orbital, as between the atoms. At the conduction-band bottom it is so large that the named shells are a poor description. Most metals' empty p shells aren't projected on, so their neighbours' counts and shares take in part of that weight.", "The remaining notes are on the crystal's structure and ground state.", "At its size, the gap in r²SCAN is typically 20 to 40% too narrow, by our tests, and can be under half the real one."]}, "run_times": {"this_property": ["Our DFT code, r²SCAN single point with density of states, 2 runs (12 atoms, 245 k-points, 1,568-point k-mesh for the density of states): 20 to 27 s each on 16 vCPUs.", "Of these, the runs added for the analysis of the shells (methods run: r²SCAN) used 5.3 vCPU-minutes.", "Of these, the runs added for the analysis of the band edges (methods run: r²SCAN) used 7.2 vCPU-minutes.", "A calculation may also rest on runs that weren't added for it."]}}